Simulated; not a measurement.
{"formula": "Sr2Pt12Ge7", "space_group": "P-6", "property": "Bader charges", "method": {"name": "r²SCAN, with Bader's analysis of the density", "program": "our DFT code", "known_error": "In our tests on over 100 crystals, our DFT code's and VASP's mean charges of an element differed by 0.01 e in the median, and by about 0.3 e at most, in perchlorates, where our DFT code's match a calculation with all the electrons."}, "notes": ["Sites are numbered by element in the order of the structure's list, and are given only where an element's atoms differ by 0.05 e or more.", "A Bader charge is not an oxidation state: in a salt it's usually smaller, and in an alloy it also counts how the atoms share the space.", "Our own script averages the atoms' charges, and gives any maximum of the density on a bond between two like atoms of a non-metal or metalloid to those atoms.", "Electrons between the atoms, as in an electride, count as an atom's unless the density has a maximum there.", "The values leave out spin–orbit coupling."], "structure": {"cell": {"a": 10.205, "c": 4.002}, "sites": [["Sr", "1a", 0, 0, 0], ["Sr", "1d", "1/3", "2/3", 0.5], ["Pt", "3j", 0.1129, 0.3968, 0], ["Pt", "3j", 0.396, 0.2163, 0], ["Pt", "3k", 0.0479, 0.7781, 0.5], ["Pt", "3k", 0.5237, 0.0783, 0.5], ["Ge", "1e", "2/3", "1/3", 0], ["Ge", "3j", 0.0714, 0.6184, 0], ["Ge", "3k", 0.2634, 0.0435, 0.5]], "relaxed_in": "r²SCAN", "starting_structure": "a calculated one from the Alexandria database"}, "values": {"mean_charges_e": {"Sr": 1.41, "Pt": -0.58, "Ge": 0.59}, "charges_of_unlike_sites_e": {"Pt1": -0.66, "Pt2": -0.58, "Pt3": -0.65, "Pt4": -0.41, "Ge1": 0.69, "Ge2": 0.56, "Ge3": 0.57}, "mean_basin_volumes_Å3": {"Sr": 16.4, "Pt": 19.7, "Ge": 13.1}}, "ground_state": {"method": "r²SCAN", "program": "our DFT code", "energy_above_hull_meV_per_atom": 23, "magnetic_order": "none"}, "notes_on_the_results": {"notes": ["The remaining notes are on the crystal's structure and ground state.", "Another structure of this formula, one built by analogy with a form of Sr₂Pd₁₂Ge₇, in space group P-3, lies 15 meV per atom below the crystal."]}, "run_times": {"this_property": ["Our DFT code, r²SCAN single point with Bader charges (21 atoms, 300 k-points): 22 s on 16 vCPUs (AMD EPYC)."]}}